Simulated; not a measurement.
{"formula": "MgCoF5", "space_group": "P2_1/c", "property": "electric field gradients and quadrupole couplings", "method": {"name": "r²SCAN+U (U = 2.3 eV on Co)", "program": "dft", "known_error": "In our tests on 74 crystals, none a known magnet or with a U, 83 quadrupole couplings lay typically 10% from the measured ones, but small ones can be far off, and in four salts with nearly degenerate d orbitals Fe's Mössbauer splittings were mostly 1.6 to 3 times too large."}, "notes": ["The gradients are for atoms at rest. Vzz is the tensor's principal value of largest size. A coupling is the size of eQVzz/h, for the isotope's tabulated quadrupole moment Q (Stone, IAEA, INDC(NDS)-0833, 2021). A site's number counts its element's sites in the structure's order.", "The gradients are those of the magnetic state, whose order, uneven filling of the orbitals or slight distortion can give a site a gradient or an asymmetry that the structure's symmetry forbids. Where it makes a site's atoms differ, the largest is given. An NQR line leaves out the hyperfine field of that order, which would split it.", "The remaining notes are on the crystal's structure and ground state.", "In our tests on five chlorides and bromides, the gap in r²SCAN with a U was up to 1.5 eV too narrow. We have tested no fluoride, whose gap may be several eV too narrow.", "r²SCAN+U can choose the wrong magnetic order, or give one to a crystal that really has none."], "caution": "Some of these results are doubtful; see the notes after them.", "values": {"sites": {"Mg": {"Vzz_1e21_V_per_m2": 1.61, "asymmetry": 0.77, "isotope": "25Mg", "quadrupole_coupling_size_MHz": 7.76, "highest_NQR_line_MHz": 2.13}, "Co": {"Vzz_1e21_V_per_m2": 20.5, "asymmetry": 0.6, "Vzz_axis": "at 42° to its shortest bond (to F)", "isotope": "59Co", "quadrupole_coupling_size_MHz": 208, "highest_NQR_line_MHz": 43.0}, "F1": {"Vzz_1e21_V_per_m2": 9.16, "asymmetry": 0.23}, "F2": {"Vzz_1e21_V_per_m2": 7.86, "asymmetry": 0.65}, "F3": {"Vzz_1e21_V_per_m2": 11.0, "asymmetry": 0.04}, "F4": {"Vzz_1e21_V_per_m2": 8.97, "asymmetry": 0.94}, "F5": {"Vzz_1e21_V_per_m2": 10.2, "asymmetry": 0.14}}}, "structure": {"cell": {"a": 5.061, "b": 9.464, "c": 7.321, "beta": 109.31}, "sites": [["Mg", "4e", 0.0254, 0.0142, 0.2299], ["Co", "4e", 0.3943, 0.2416, 0.6234], ["F", "4e", 0.0882, 0.1172, 0.6021], ["F", "4e", 0.1412, 0.1081, 0.0081], ["F", "4e", 0.2938, 0.6405, 0.3378], ["F", "4e", 0.3284, 0.1769, 0.3557], ["F", "4e", 0.3641, 0.5967, 0.7704]], "relaxed_in": "r²SCAN+U (U = 2.3 eV on Co)", "starting_structure": "a calculated one from the Alexandria database"}, "ground_state": {"method": "r²SCAN+U", "program": "dft", "energy_above_hull_meV_per_atom": 48, "magnetic_order": "antiferromagnetic"}, "notes_on_the_results": {"notes": ["By Löwdin's projections, Co's d orbitals hold 6.68 electrons, and dxy + dx²−y² − (dxz + dyz)/2 − dz² is +0.76, with z along the axis of Vzz. These counts move charge from anions to cations, so they compare only between sites with like neighbours, and to about 0.03 electron. A positive imbalance makes Vzz more positive, but uneven p orbitals, which aren't counted, often outweigh it.", "Where the asymmetry is near 1, Vzz's sign and axis say little.", "The remaining notes are on the crystal's structure and ground state.", "Another structure of this formula, one built by analogy with a form of ZnCoF₅, in space group P-1, lies 14 meV per atom below the crystal.", "The electrons with a U may settle in several states, and this is the lowest that a search found in this cell."]}, "run_times": {"this_property": ["r²SCAN+U single point with electric field gradients (28 atoms, 120 k-points, spin-polarised): 88 s on 16 vCPUs (AMD EPYC).", "r²SCAN+U single point (28 atoms, 120 k-points, spin-polarised): 99 s on 16 vCPUs (AMD EPYC).", "Together these used 50 vCPU-minutes."]}}